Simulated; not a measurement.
{"step": "Cu(vtms)* → Cu* + vtms*", "abbreviations": {"vtms": "vinyltrimethylsilane, SiC5H12"}, "face": "θ-CuAl₂(101)", "about": "Part of a network of reactions for the thermal atomic layer deposition of CuAl2 on itself. The slab was cut from the crystal at rev-vdW-DF2's lattice (a = 6.044, c = 4.870 Å), and is 6.3 Å thick, with its lowest 42% of atoms held and Al and Cu outermost. In rev-vdW-DF2 its surface energy is 20% above that of the lowest face that was tried, (001), at chemical potentials midway between those of the film's equilibria with its two neighbouring solids. In rev-vdW-DF2's tests of this slab with Cl, CO and an adatom, a finer k-mesh than the energies' moved an energy of adsorption by up to 0.03 eV (2.5%), a wider cell (where the site was the same) by 0.01 eV (1.1%), and more held layers by 0.11 eV (10.4%), where the percentages are of those energies' mean size. By rev-vdW-DF2's static energies this ending would take up more Al even at the film's Al-poor limit, so a lone fragment here binds to a face that would probably be partly covered. The film is taken to be this form of the crystal, though it may grow in another, or be amorphous.", "method": "Plane-wave PAW DFT in our DFT code. rev-vdW-DF2 made the structures and vibrations, from starts that learned potentials proposed, and r²SCAN+rVV10, optB88-vdW and RPBE are single points on those structures. optB88-vdW is close kin to rev-vdW-DF2, so their agreement shows little, and RPBE has no dispersion, so it binds large fragments too weakly. A star marks what is adsorbed. Each fragment is alone in its cell on a clean face, where a film that grows is crowded and rough. Energies are electronic, with no zero-point energy unless they say so. The slab is Al48Cu24, with its lowest 30 atoms held, in a cell of 1.41 nm² by 25 Å, with a dipole correction. Its k-mesh is 2×2 shifted for structures and 3×3 shifted for energies, which are extrapolated from a Gaussian smearing of 0.2 eV. Each energy had a search for lower electronic states. rev-vdW-DF2's also tested for a magnet, and the other methods have spin only where it found one. Wavenumbers are with the slab held still, so by the reduced mass the stretch of a bond to one of its atoms is too low, by up to about half where that atom is much the lighter. Reactants and products are each at their lowest found, and apart, from runs that aren't among those timed here. For a metal complex that any cycle doses, a whole silane, H2, O2, O3 and N2O, that is only among the forms in which it lands from the gas. Atoms count as bonded within 1.22 times the sum of their covalent radii plus 0.1 Å, and hollows of different stacking aren't told apart.", "search": "The learned potential PET-MAD began 32 scans, and refined the lowest, which it also tried at 24 other places. Another learned potential climbed from 32 copies of the lowest tops. DFT tried 2 of the lowest paths, and a lower one may exist. Moves between sites and conformers are taken to be faster than the step. One calculator jumped between all these structures, which is the likely cause of any warning on its trajectory's energy.", "known_errors": ["Against 15 barriers of small molecules on Ru, Rh, Ir and NiAl, derived from measurements (three are those of functionals that match molecular beams, one of them RPBE), the mean absolute error was 0.41 eV (46% of the mean size) in rev-vdW-DF2, 0.50 (55%) in r²SCAN+rVV10, 0.35 (39%) in optB88-vdW and 0.16 (18%) in RPBE. On average rev-vdW-DF2 put the 7 from the gas 0.56 eV (77%) too low, the 5 splittings on the surface 0.29 eV (31%) too low and the 3 recombinations 0.28 eV (22%) too high. In rev-vdW-DF2, 29 differences between them of over 0.2 eV (0.87 on average) were 58% off, and 86% had the right sign. So rev-vdW-DF2 missed our pass mark (0.2 eV and 25%, with differences under 50% off and 85% right in sign). RPBE met it. Trends between faces are barely tested. No measured case had a halogen, a precursor or a large ligand, or was on Mo or a silicide.", "In all 26 whole reactions that were checked against tabulated enthalpies (of metal halides, carbonyls and RuO₄), all four methods put the way from the gaseous precursor to the film too far uphill, by a mean 1.6 to 1.9 eV a molecule (47% to 57% of the mean size). Their spread doesn't show this error, and how it's shared among the steps is unknown.", "A random 162 steps were searched again on PET-MAD alone, about three times as hard and from another seed. In rev-vdW-DF2 its top was over 0.1 eV lower (about 14% of a typical barrier) in 24, and that much higher in 11. Only 10 of the lower ones were converged saddles that lead to the products, and those were at most 0.5 eV lower.", "As a test of the program alone, VASP made r²SCAN+rVV10 single points on the same structures for 1099 steps of smaller fragments without spin. Its barriers differed from our DFT code's by a mean 0.004 eV (0.6% of their mean size), and by at most 0.03."], "outcome": "The top is a saddle that was converged on DFT's forces, with a negative curvature along its mode. DFT relaxations from its two sides gave the structures before and after it. Those could stop at 0.05 eV/Å, so either may be a shelf and no true minimum.", "top_above_the_reactants_eV": {"rev-vdW-DF2": 0.39, "r²SCAN+rVV10": 0.54, "optB88-vdW": 0.3, "RPBE": 0.48, "range": "0.24 eV, 56% of their mean size (0.24 eV without RPBE)"}, "reaction_energy_eV": {"rev-vdW-DF2": -0.04, "r²SCAN+rVV10": 0.06, "optB88-vdW": -0.13, "RPBE": 0.0, "range": "0.19 eV, of values near zero (0.19 eV without RPBE)", "signs": "differ"}, "rates": {"about": "By transition-state theory, at kT/h over the highest in free energy of the top and the two sides, with no tunnelling, diffusion or count of equivalent paths. Where two fragments meet, a constant is per site, and is to be multiplied by both coverages. The adsorbate's atoms vibrate harmonically on a rigid slab, with imaginary modes and those under 50 cm⁻¹ raised to that, which understates the entropy of what is loosely bound.", "°C": [200, 300, 400], "forward": {"rev-vdW-DF2_zero_point_change_to_the_top_eV": -0.02, "rev-vdW-DF2_prefactor_over_the_top_at_300_°C_per_s": "1.5e+12", "log10_rate_constant_per_s": {"rev-vdW-DF2": [8.3, 8.9, 9.4], "r²SCAN+rVV10": [6.7, 7.6, 8.3], "optB88-vdW": [9.2, 9.8, 10.1], "RPBE": [7.3, 8.1, 8.7], "range": [2.5, 2.2, 1.8], "range_without_RPBE": [2.5, 2.2, 1.8]}}, "backward": {"rev-vdW-DF2_zero_point_change_to_the_top_eV": -0.01, "rev-vdW-DF2_prefactor_over_the_top_at_300_°C_per_s": "1.3e+12", "log10_rate_constant_per_s": {"rev-vdW-DF2": [7.6, 8.4, 9.0], "r²SCAN+rVV10": [7.1, 8.0, 8.6], "optB88-vdW": [7.7, 8.4, 9.0], "RPBE": [7.0, 7.9, 8.5], "range": [0.7, 0.5, 0.5], "range_without_RPBE": [0.6, 0.4, 0.4]}}}, "in_rev-vdW-DF2": {"apart": {"Cu(vtms)*": "Cu to 5 Al and 1 Cu; C to 1 Al and 1 Cu; C to 1 Al", "Cu*": "Cu to 5 Al and 1 Cu", "vtms*": "C to 1 Al (×2)"}, "along_the_path": {"before": {"eV_against_the_top_on_the_structures_mesh": -0.42, "parting_Cu1–C2_Å": 2.04, "bonded": "Cu to 5 Al and 1 Cu; C to 1 Al (×2)"}, "top": {"eV_against_the_top_on_the_structures_mesh": 0.0, "parting_Cu1–C2_Å": 3.09, "bonded": "Cu to 5 Al and 1 Cu; C to 1 Al; C to 1 Al and 1 Cu"}, "after": {"eV_against_the_top_on_the_structures_mesh": -0.16, "parting_Cu1–C2_Å": 3.5, "bonded": "Cu to 5 Al and 2 Cu; C to 1 Al; C to 1 Al and 1 Cu"}}, "at_the_top": {"bonds_to_the_slab_Å": {"Cu1–Al(s)": [2.31, 2.43, 2.55, 2.55, 2.66], "Cu1–Cu(s)": [2.68], "C2–Al(s)": [2.08], "C5–Al(s)": [2.08], "C5–Cu(s)": [2.31]}, "own_bonds_Å": {"C2–C5": 1.55, "C5–Si7": 1.91, "Si7–C8": 1.88, "Si7–C12": 1.88, "Si7–C16": 1.88}, "bader_charge_e": -2.41, "bader_charges_e": {"Cu1": -1.15, "C2": -0.61, "C5": -1.29, "Si7": 2.77, "C8": -0.72, "C12": -0.72, "C16": -0.7}, "work_function_eV": {"clean": 4.6, "with_it": 4.29}, "d_band_centre_of_the_bonded_atoms_when_clean_eV": -3.3, "largest_move_of_a_slab_atom_Å": 0.58, "wavenumbers_cm-1": "24 37 59 94 105 116 135 143 150 160 169 180 184 209 211 247 300 389 447 532 588 657 662 673 681 723 742 821 829 833 881 899 987 1037 1178 1234 1236 1245 1358 1394 1398 1400 1408 1411 1417 2797 2870 2923 2928 2932 2935 2995 2999 3001 3002 3008 3016", "structure_Å": "Cu1 0.00 0.00 0.11; C2 0.66 -2.56 1.72; H3 0.89 -1.63 2.28; H4 1.21 -3.38 2.21; C5 -0.86 -2.84 1.69; H6 -1.05 -3.94 1.75; Si7 -1.73 -2.30 3.30; C8 -1.62 -0.44 3.53; H9 -1.97 -0.17 4.54; H10 -2.23 0.11 2.80; H11 -0.58 -0.07 3.44; C12 -3.54 -2.83 3.25; H13 -4.12 -2.27 2.50; H14 -4.01 -2.66 4.23; H15 -3.64 -3.91 3.01; C16 -0.87 -3.17 4.73; H17 -1.35 -2.92 5.68; H18 -0.90 -4.26 4.61; H19 0.19 -2.88 4.79; Al(s) 0.75 0.25 -2.07; Al(s) -1.41 1.83 -0.65; Al(s) 1.54 -2.16 -0.13; Cu(s) 2.64 0.16 -0.27; Al(s) 1.28 2.21 0.03; Al(s) -1.80 -1.80 0.15; Cu(s) -0.47 -3.95 -0.30"}}, "notes": ["vtms* is taken as it lands from the gas, with no full bond from its Si to the slab. A form with one may be much lower, and may be the one in which it lands on another face."], "doubts": ["Some of these results are doubtful; see the notes after them."], "notes_on_the_results": {"doubts": ["On a rigid slab the saddle has no imaginary mode, so its lowest one is left out of the rates."]}, "run_times": ["a search for a fragment's poses with the learned potential PET-MAD (91 atoms): 717 s on 16 vCPUs (AMD EPYC).", "a search for a step's saddles with the learned potential PET-MAD (91 atoms): 1,206 s on 16 vCPUs (Intel Xeon).", "rev-vdW-DF2 search for a saddle and its ends in our DFT code, with the learned potential PET-MAD choosing the steps, 2 runs (91 atoms): 451 to 2,725 s each on 16 vCPUs (Intel Xeon).", "rev-vdW-DF2 relaxation of a slab in our DFT code (72 atoms): 53 s on 16 vCPUs (Intel Xeon).", "rev-vdW-DF2 single point on a slab in our DFT code, with a search for lower electronic states, 3 runs (72 to 91 atoms): 18 to 295 s each on 16 vCPUs (AMD EPYC, Intel Xeon).", "r²SCAN+rVV10 single point on a slab in our DFT code, with a search for lower electronic states, 2 runs (72 to 91 atoms): 322 to 646 s each on 16 vCPUs (Intel Xeon).", "optB88-vdW single point on a slab in our DFT code, with a search for lower electronic states, 2 runs (72 to 91 atoms): 32 to 57 s each on 16 vCPUs (AMD EPYC, Intel Xeon).", "RPBE single point on a slab in our DFT code, with a search for lower electronic states, 2 runs (72 to 91 atoms): 27 to 97 s each on 16 vCPUs (AMD EPYC, Intel Xeon).", "searches for saddles and their ends with a learned potential, and not DFT (91 atoms): 26 s on one shared H100.", "rev-vdW-DF2 force constants of an adsorbate by finite differences in our DFT code, 4 runs (91 atoms): 440 to 713 s each on 16 vCPUs (AMD EPYC, Intel Xeon)."]}